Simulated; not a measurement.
{"material": "Pnma PtSi(011) on P-3m1 PtSe₂(0001)", "family": "joints between two conductors", "design": {"substrate": "PtSe2", "film": "PtSi", "fit": 1}, "method": "One abrupt interface between two stoichiometric slabs in vacuum, at 0 K, with the film strained to the substrate. Indices are on the axes of each space group's standard setting. Each crystal was relaxed beforehand in r²SCAN+rVV10 in VASP. The learned potential PET-MAD ranked its faces and endings, and with D3 chose the arrangement, and but for magnetic metals and some other magnets set the film's thinning and inner displacements and each slab's far face, which DFT holds as they are. r²SCAN+rVV10 in our DFT code (PAW, 480 eV, dipole correction) relaxed up to 6 Å on each side of the interface, and the same atoms of each slab alone, for up to three pairs of endings. The values are those of the pair with the highest work of separation less the cost of its two cuts, which is the potential's less what the bare slabs gain in DFT.", "check_against_measurements": {"summary": "The works were compared with published values for 30 pairs. The 6 pairs of solid elements, whose values rest on estimated surface energies, were 0.27 J/m² off (root mean square), but the 24 of a metal on a carbide, nitride or boride, mostly measured as liquid drops and then raised by 28% (the median by which the solid metals' calculated surface energies exceed their liquids' measured surface tensions), were 1.3 J/m² too high on average, and their differences hardly beat predicting none (1.15 against 1.26 J/m²). The work functions of 41 faces, nearly all of elements, were 0.31 eV off, and 0.11 eV too low on average. Works between other compounds, and the distance, are unchecked. About a fifth of the library was added after this comparison: most of its magnets, ordered alloys and semimetals, every crystal of over 24 atoms, and those with Pr, Nd or a noble gas.", "properties": {"work of separation": {"bar": "missed, with an error in a change of 1.18 J/m², against a bar of 0.45 and 1.44 for predicting no change", "least_change_taken_as_resolved": "1.45 J/m²"}, "contact potential": {"bar": "missed, with an error in a change of 0.41 eV, against a bar of 0.30 and 0.82 for predicting no change", "least_change_taken_as_resolved": "0.45 eV"}}}, "warnings": ["Nothing tests how far the two crystals would react in time, or whether this interface could be grown. Other faces, endings or oxygen contents can give very different values."], "caution": "Some of these results are doubtful; see the notes after them.", "substrate": {"formula": "PtSe2", "space_group": "P-3m1", "lattice_lengths_A": [3.73, 3.73, 5.346], "face": "(0001)", "cells_in_the_ending": 1, "outer_planes_before_relaxing": "Se, Pt at 1.3 Å, Se at 2.6 Å", "on_the_relaxed_bare_face": "each element's outermost atom lies at a depth of 0.0 Å for Se and 1.3 Å for Pt", "bare_work_function_eV": 4.95}, "film": {"formula": "PtSi", "space_group": "Pnma", "lattice_lengths_A": [5.611, 3.606, 5.932], "face": "(011)", "cells_in_the_ending": 1, "outer_planes_before_relaxing": "Si₂, Pt₂ at 0.9 Å, Pt₂ at 1.2 Å, Si₂ at 2.1 Å", "on_the_relaxed_bare_face": "each element's outermost atom lies at a depth of 0.0 Å for Si and 0.9 Å for Pt", "note": "The lattice lengths are the unstrained crystal's, and the bare levels the strained film's.", "bare_work_function_eV": 5.0}, "fit": "4 cells of PtSi(011) on 13 of PtSe₂(0001), with [21-1] along [7-5-20], in 156.7 Å² and 245 atoms; the film is strained by +3.8% and −3.1% in the plane and −0.4% along its normal", "values": {"work_of_separation_J_per_m2": 0.8, "shortest_distance_across_A": 2.39, "contact_potential_eV": 0.05}, "standard_errors": {"contact_potential_eV": 0.18}, "definitions": {"work_of_separation_J_per_m2": "The energy to part the interface into two relaxed slabs, with the film still strained.", "shortest_distance_across_A": "The shortest distance between an atom of the substrate and one of the film.", "contact_potential_eV": "The film's work function less the substrate's, on the bare faces that join.", "standard_errors": "Rough allowances for tied endings, a field in a slab, charge in r²SCAN's bands or a semimetal's gap on the k-mesh. They aren't statistical, and leave out the method's own error."}, "search": ["the learned potential PET-MAD, with D3's dispersion, relaxed 32 placings, and has a work of separation of 1.00 J/m² for this one", "PtSe₂ ends, before relaxing and in one cell of its face, in Se, Pt at 1.3 Å, Se at 2.6 Å", "PtSi ends, before relaxing and in one cell of its face, in Si₂, Pt₂ at 0.9 Å, Pt₂ at 1.2 Å, Si₂ at 2.1 Å"], "other_endings": [], "bonding": "shortest distance across 2.39 Å (Si–Se, the film's atom first); contacts within 1.17 times their covalent radii and 0.7 Å of both atoms' shortest: Si–Se 5.1 per nm² at 2.39–2.47 Å, Pt–Se 0.6 per nm² at 2.87 Å", "structure": {"cell_A": [[-3.73, 12.922, 0.0], [-9.326, -9.692, 0.0], [0.0, 0.0, 40.32]], "symbols": "Se Pt Se Se Pt Se Se Pt Se Se Pt Se Se Pt Se Se Pt Se Se Pt Se Se Pt Se Se Pt Se Se Pt Se Se Pt Se Se Pt Se Se Pt Se Se Pt Se Se Pt Se Se Pt Se Se Pt Se Se Pt Se Se Pt Se Se Pt Se Se Pt Se Se Pt Se Se Pt Se Se Pt Se Se Pt Se Se Pt Se Se Pt Se Se Pt Se Se Pt Se Se Pt Se Se Pt Se Se Pt Se Se Pt Se Se Pt Se Se Pt Se Se Pt Se Se Pt Se Se Pt Se Se Pt Se Si Si Pt Pt Pt Pt Si Si Si Si Pt Pt Pt Pt Si Si Si Si Pt Pt Pt Pt Si Si Si Si Pt Pt Pt Pt Si Si Si Si Pt Pt Pt Pt Si Si Si Si Pt Pt Pt Pt Si Si Si Si Pt Pt Pt Pt Si Si Si Si Pt Pt Pt Pt Si Si Si Si Pt Pt Pt Pt Si Si Si Si Pt Pt Pt Pt Si Si Si Si Pt Pt Pt Pt Si Si Si Si Pt Pt Pt Pt Si Si Si Si Pt Pt Pt Pt Si Si Si Si Pt Pt Pt Pt Si Si Si Si Pt Pt Pt Pt Si Si Si Si Pt Pt Pt Pt Si Si", "substrate_atoms": 117, "positions_from_the_learned_potential_A": [[-5.59, -5.39, 7.09], [-7.46, -6.46, 8.4], [-7.46, -4.31, 9.68], [-5.6, -5.38, 12.38], [-7.46, -6.46, 13.68], [-7.46, -4.31, 14.99], [-5.55, -5.31, 17.64], [-7.44, -6.41, 18.9], [-7.46, -4.32, 20.26], [-7.46, -2.15, 7.09], [-9.32, -3.23, 8.4], [-9.32, -1.08, 9.68], [-7.46, -2.15, 12.38], [-9.33, -3.23, 13.68], [-9.33, -1.08, 14.99], [-7.51, -2.14, 17.57], [-9.31, -3.31, 18.89], [-9.38, -1.24, 20.26], [-9.32, 1.08, 7.09], [-11.19, -0.0, 8.4], [-11.19, 2.15, 9.68], [-9.33, 1.08, 12.38], [-11.19, 0.0, 13.68], [-11.19, 2.15, 14.99], [-9.4, 0.99, 17.61], [-11.2, -0.07, 18.99], [-11.06, 2.3, 20.23], [-3.72, -2.15, 7.09], [-5.59, -3.23, 8.4], [-5.59, -1.08, 9.68], [-3.73, -2.15, 12.38], [-5.6, -3.23, 13.68], [-5.6, -1.08, 14.99], [-3.71, -2.13, 17.68], [-5.63, -3.2, 18.96], [-5.69, -1.02, 20.21], [-5.59, 1.08, 7.09], [-7.46, -0.0, 8.4], [-7.46, 2.15, 9.68], [-5.6, 1.08, 12.38], [-7.46, 0.0, 13.68], [-7.46, 2.15, 14.99], [-5.67, 1.13, 17.52], [-7.5, 0.02, 18.88], [-7.5, 2.19, 20.16], [-7.46, 4.31, 7.09], [-9.32, 3.23, 8.4], [-9.32, 5.38, 9.68], [-7.46, 4.31, 12.38], [-9.33, 3.23, 13.68], [-9.33, 5.38, 14.99], [-7.48, 4.39, 17.53], [-9.3, 3.26, 18.8], [-9.27, 5.54, 20.19], [-1.86, 1.08, 7.09], [-3.72, -0.0, 8.4], [-3.73, 2.15, 9.68], [-1.87, 1.08, 12.38], [-3.73, 0.0, 13.68], [-3.73, 2.15, 14.99], [-1.88, 1.02, 17.66], [-3.8, 0.03, 18.95], [-3.87, 2.2, 20.15], [-3.72, 4.31, 7.09], [-5.59, 3.23, 8.4], [-5.59, 5.38, 9.68], [-3.73, 4.31, 12.38], [-5.6, 3.23, 13.68], [-5.6, 5.38, 14.99], [-3.74, 4.29, 17.56], [-5.66, 3.26, 18.81], [-5.61, 5.32, 20.26], [-5.59, 7.54, 7.09], [-7.46, 6.46, 8.4], [-7.46, 8.61, 9.68], [-5.6, 7.54, 12.38], [-7.46, 6.46, 13.68], [-7.46, 8.61, 14.99], [-5.53, 7.6, 17.62], [-7.38, 6.51, 18.9], [-7.31, 8.62, 20.28], [-11.19, 4.31, 7.09], [-13.05, 3.23, 8.4], [-9.32, -7.54, 9.68], [-11.19, 4.31, 12.38], [0.0, 0.0, 13.68], [-9.33, -7.54, 14.99], [-11.18, 4.37, 17.57], [-12.99, 3.28, 18.92], [-9.31, -7.5, 20.23], [-9.32, -5.39, 7.09], [-1.86, 3.23, 8.4], [-1.86, 5.38, 9.68], [-9.33, -5.38, 12.38], [-1.87, 3.23, 13.68], [-1.87, 5.38, 14.99], [-9.29, -5.44, 17.55], [-1.85, 3.19, 18.86], [-1.88, 5.24, 20.19], [-11.19, -2.15, 7.09], [-3.72, 6.46, 8.4], [-3.73, 8.61, 9.68], [-11.19, -2.15, 12.38], [-3.73, 6.46, 13.68], [-3.73, 8.61, 14.99], [-11.24, -2.27, 17.64], [-3.77, 6.39, 18.97], [-3.71, 8.58, 20.32], [-3.72, 10.77, 7.09], [-5.59, 9.69, 8.4], [-1.86, -1.08, 9.68], [-3.73, 10.77, 12.38], [-5.6, 9.69, 13.68], [-1.87, -1.08, 14.99], [-3.65, 10.78, 17.67], [-5.52, 9.72, 18.96], [-1.71, -1.07, 20.29], [-2.82, 7.54, 33.23], [-5.79, 5.73, 33.22], [-3.26, 9.82, 32.46], [-3.49, 5.38, 32.46], [-5.13, 7.8, 32.17], [-1.25, -0.6, 32.17], [-5.56, 10.1, 31.48], [-7.32, 7.14, 31.48], [-3.99, 6.38, 30.35], [-11.56, -0.34, 30.35], [-4.38, 8.64, 29.51], [-4.63, 4.21, 29.51], [-6.36, 6.67, 29.22], [-2.33, -1.9, 29.21], [-6.76, 8.91, 28.33], [-3.79, 10.73, 28.34], [-5.18, 5.13, 27.32], [-3.46, 8.13, 27.33], [-5.56, 7.38, 26.45], [-10.52, -1.87, 26.47], [-12.19, 0.54, 26.2], [-3.53, -3.13, 26.19], [-7.92, 7.63, 25.36], [-4.97, 9.49, 25.26], [-11.0, -0.86, 24.21], [-4.64, 6.91, 24.18], [-11.57, 1.39, 23.55], [-2.31, 6.65, 23.53], [-4.08, 9.02, 23.02], [-4.81, -4.25, 23.31], [-4.52, 11.37, 22.42], [-6.29, 8.28, 22.43], [-7.48, 2.69, 33.23], [-10.46, 0.88, 33.22], [-7.93, 4.98, 32.46], [-8.16, 0.54, 32.46], [-9.79, 2.95, 32.17], [-5.91, -5.45, 32.17], [-10.22, 5.26, 31.48], [-11.98, 2.29, 31.48], [-8.66, 1.53, 30.35], [-6.9, 4.51, 30.35], [-9.04, 3.79, 29.51], [-9.3, -0.64, 29.51], [-11.03, 1.82, 29.22], [-6.99, -6.74, 29.21], [-11.42, 4.07, 28.33], [-8.45, 5.88, 28.34], [-9.84, 0.27, 27.33], [-8.1, 3.28, 27.33], [-10.21, 2.53, 26.48], [-5.85, 2.98, 26.47], [-7.53, 5.38, 26.19], [-8.21, -7.96, 26.18], [-12.58, 2.79, 25.38], [-9.67, 4.67, 25.36], [-6.34, 3.9, 24.19], [-9.31, 2.01, 24.19], [-6.87, 6.22, 23.5], [-6.87, 1.71, 23.33], [-8.64, 4.1, 23.27], [-9.37, -9.1, 23.27], [-9.11, 6.43, 22.43], [-10.83, 3.4, 22.4], [-7.95, -6.19, 33.23], [-1.6, 1.69, 33.22], [-8.39, -3.91, 32.46], [-8.62, -8.35, 32.46], [-10.25, -5.93, 32.17], [-10.11, -1.41, 32.17], [-10.68, -3.63, 31.48], [-3.12, 3.1, 31.48], [-9.12, -7.35, 30.35], [-7.37, -4.37, 30.35], [-9.51, -5.09, 29.51], [-0.44, 0.17, 29.51], [-2.17, 2.63, 29.22], [-11.19, -2.7, 29.21], [-2.56, 4.88, 28.33], [-8.91, -3.0, 28.34], [-0.98, 1.09, 27.33], [-8.58, -5.61, 27.33], [-1.35, 3.34, 26.45], [-6.32, -5.92, 26.48], [-7.98, -3.51, 26.18], [-3.1, 5.79, 26.19], [-3.72, 3.62, 25.34], [-10.17, -4.18, 25.35], [-6.91, -5.0, 24.22], [-9.65, -6.76, 24.2], [-7.24, -2.62, 23.48], [-7.36, -7.25, 23.51], [-9.13, -4.59, 23.25], [-4.21, 4.64, 23.24], [-9.57, -2.3, 22.46], [-1.94, 4.37, 22.46], [-3.29, -1.35, 33.23], [-6.26, -3.16, 33.22], [-3.73, 0.94, 32.46], [-3.96, -3.5, 32.46], [-5.59, -1.08, 32.17], [-5.44, 3.44, 32.17], [-6.02, 1.22, 31.48], [-7.79, -1.75, 31.48], [-4.46, -2.51, 30.35], [-2.7, 0.47, 30.35], [-4.84, -0.25, 29.51], [-5.1, -4.68, 29.51], [-6.83, -2.22, 29.22], [-6.53, 2.14, 29.21], [-7.23, 0.03, 28.33], [-4.25, 1.84, 28.34], [-5.62, -3.77, 27.33], [-3.89, -0.76, 27.33], [-6.02, -1.51, 26.52], [-1.63, -1.07, 26.48], [-3.34, 1.36, 26.18], [-7.78, 0.95, 26.15], [-8.37, -1.27, 25.41], [-5.52, 0.67, 25.4], [-2.13, -0.14, 24.24], [-5.07, -1.98, 24.28], [-2.51, 2.21, 23.52], [-2.77, -2.38, 23.53], [-4.39, 0.19, 23.39], [-8.8, -0.21, 23.35], [-4.73, 2.42, 22.43], [-6.47, -0.61, 22.47]], "relaxed_positions_A": [[-5.59, -5.39, 7.09], [-7.46, -6.46, 8.4], [-7.46, -4.31, 9.68], [-5.6, -5.38, 12.38], [-7.46, -6.46, 13.68], [-7.46, -4.31, 14.99], [-5.54, -5.31, 17.59], [-7.43, -6.43, 18.84], [-7.43, -4.34, 20.2], [-7.46, -2.15, 7.09], [-9.32, -3.23, 8.4], [-9.32, -1.08, 9.68], [-7.46, -2.15, 12.38], [-9.33, -3.23, 13.68], [-9.33, -1.08, 14.99], [-7.48, -2.12, 17.56], [-9.29, -3.31, 18.85], [-9.36, -1.24, 20.27], [-9.32, 1.08, 7.09], [-11.19, -0.0, 8.4], [-11.19, 2.15, 9.68], [-9.33, 1.08, 12.38], [-11.19, 0.0, 13.68], [-11.19, 2.15, 14.99], [-9.38, 0.98, 17.57], [-11.18, -0.08, 18.95], [-11.05, 2.29, 20.23], [-3.72, -2.15, 7.09], [-5.59, -3.23, 8.4], [-5.59, -1.08, 9.68], [-3.73, -2.15, 12.38], [-5.6, -3.23, 13.68], [-5.6, -1.08, 14.99], [-3.68, -2.16, 17.69], [-5.62, -3.22, 18.93], [-5.68, -1.02, 20.23], [-5.59, 1.08, 7.09], [-7.46, -0.0, 8.4], [-7.46, 2.15, 9.68], [-5.6, 1.08, 12.38], [-7.46, 0.0, 13.68], [-7.46, 2.15, 14.99], [-5.6, 1.1, 17.46], [-7.46, 0.03, 18.82], [-7.49, 2.19, 20.09], [-7.46, 4.31, 7.09], [-9.32, 3.23, 8.4], [-9.32, 5.38, 9.68], [-7.46, 4.31, 12.38], [-9.33, 3.23, 13.68], [-9.33, 5.38, 14.99], [-7.46, 4.36, 17.49], [-9.29, 3.25, 18.75], [-9.29, 5.48, 20.16], [-1.86, 1.08, 7.09], [-3.72, -0.0, 8.4], [-3.73, 2.15, 9.68], [-1.87, 1.08, 12.38], [-3.73, 0.0, 13.68], [-3.73, 2.15, 14.99], [-1.86, 1.01, 17.6], [-3.77, 0.03, 18.9], [-3.86, 2.19, 20.15], [-3.72, 4.31, 7.09], [-5.59, 3.23, 8.4], [-5.59, 5.38, 9.68], [-3.73, 4.31, 12.38], [-5.6, 3.23, 13.68], [-5.6, 5.38, 14.99], [-3.72, 4.3, 17.52], [-5.63, 3.24, 18.76], [-5.6, 5.31, 20.21], [-5.59, 7.54, 7.09], [-7.46, 6.46, 8.4], [-7.46, 8.61, 9.68], [-5.6, 7.54, 12.38], [-7.46, 6.46, 13.68], [-7.46, 8.61, 14.99], [-5.54, 7.56, 17.62], [-7.41, 6.48, 18.86], [-7.31, 8.57, 20.26], [-11.19, 4.31, 7.09], [-13.05, 3.23, 8.4], [-9.32, -7.54, 9.68], [-11.19, 4.31, 12.38], [0.0, 0.0, 13.68], [-9.33, -7.54, 14.99], [-11.18, 4.34, 17.53], [-12.99, 3.26, 18.9], [-9.32, -7.5, 20.17], [-9.32, -5.39, 7.09], [-1.86, 3.23, 8.4], [-1.86, 5.38, 9.68], [-9.33, -5.38, 12.38], [-1.87, 3.23, 13.68], [-1.87, 5.38, 14.99], [-9.26, -5.41, 17.5], [-1.83, 3.19, 18.78], [-1.85, 5.23, 20.15], [-11.19, -2.15, 7.09], [-3.72, 6.46, 8.4], [-3.73, 8.61, 9.68], [-11.19, -2.15, 12.38], [-3.73, 6.46, 13.68], [-3.73, 8.61, 14.99], [-11.21, -2.25, 17.62], [-3.74, 6.39, 18.93], [-3.68, 8.56, 20.31], [-3.72, 10.77, 7.09], [-5.59, 9.69, 8.4], [-1.86, -1.08, 9.68], [-3.73, 10.77, 12.38], [-5.6, 9.69, 13.68], [-1.87, -1.08, 14.99], [-3.65, 10.76, 17.66], [-5.51, 9.69, 18.97], [-1.71, -1.07, 20.29], [-2.81, 7.57, 33.29], [-5.78, 5.76, 33.28], [-3.25, 9.86, 32.52], [-3.48, 5.42, 32.52], [-5.11, 7.84, 32.24], [-1.24, -0.57, 32.23], [-5.54, 10.14, 31.54], [-7.31, 7.17, 31.54], [-3.98, 6.41, 30.41], [-11.55, -0.3, 30.42], [-4.36, 8.67, 29.57], [-4.62, 4.24, 29.57], [-6.35, 6.7, 29.28], [-2.32, -1.86, 29.27], [-6.75, 8.95, 28.4], [-3.77, 10.76, 28.4], [-5.2, 5.15, 27.37], [-3.47, 8.13, 27.38], [-5.56, 7.39, 26.45], [-10.52, -1.85, 26.49], [-12.2, 0.53, 26.25], [-3.54, -3.12, 26.24], [-7.92, 7.64, 25.39], [-4.99, 9.54, 25.31], [-11.05, -0.86, 24.23], [-4.67, 6.9, 24.17], [-11.55, 1.39, 23.58], [-2.34, 6.65, 23.55], [-4.1, 9.05, 23.1], [-4.8, -4.23, 23.35], [-4.49, 11.38, 22.44], [-6.31, 8.31, 22.43], [-7.47, 2.73, 33.29], [-10.45, 0.92, 33.28], [-7.92, 5.01, 32.52], [-8.14, 0.57, 32.52], [-9.78, 2.99, 32.24], [-5.9, -5.41, 32.23], [-10.21, 5.29, 31.54], [-11.97, 2.33, 31.54], [-8.64, 1.57, 30.41], [-6.89, 4.55, 30.42], [-9.03, 3.83, 29.57], [-9.28, -0.6, 29.57], [-11.02, 1.86, 29.28], [-6.98, -6.71, 29.27], [-11.41, 4.1, 28.4], [-8.44, 5.92, 28.4], [-9.87, 0.29, 27.38], [-8.12, 3.28, 27.38], [-10.22, 2.54, 26.47], [-5.87, 3.02, 26.46], [-7.55, 5.4, 26.25], [-8.22, -7.96, 26.25], [-12.56, 2.79, 25.4], [-9.68, 4.69, 25.38], [-6.36, 3.93, 24.18], [-9.29, 2.01, 24.17], [-6.9, 6.25, 23.53], [-6.88, 1.71, 23.42], [-8.66, 4.13, 23.29], [-9.35, -9.11, 23.3], [-9.12, 6.45, 22.42], [-10.84, 3.43, 22.4], [-7.94, -6.16, 33.29], [-1.59, 1.73, 33.28], [-8.38, -3.87, 32.52], [-8.61, -8.31, 32.52], [-10.24, -5.89, 32.24], [-10.1, -1.37, 32.23], [-10.67, -3.59, 31.54], [-3.11, 3.13, 31.54], [-9.11, -7.32, 30.41], [-7.35, -4.34, 30.42], [-9.49, -5.06, 29.57], [-0.43, 0.21, 29.57], [-2.16, 2.66, 29.28], [-11.18, -2.67, 29.27], [-2.55, 4.91, 28.4], [-8.9, -2.97, 28.4], [-1.0, 1.09, 27.36], [-8.6, -5.61, 27.37], [-1.35, 3.34, 26.43], [-6.34, -5.88, 26.48], [-8.02, -3.5, 26.24], [-3.11, 5.78, 26.26], [-3.71, 3.62, 25.36], [-10.18, -4.15, 25.4], [-6.91, -4.97, 24.21], [-9.67, -6.78, 24.19], [-7.26, -2.62, 23.5], [-7.37, -7.23, 23.57], [-9.17, -4.57, 23.31], [-4.23, 4.63, 23.26], [-9.6, -2.32, 22.46], [-1.96, 4.39, 22.45], [-3.27, -1.31, 33.29], [-6.25, -3.12, 33.28], [-3.72, 0.98, 32.52], [-3.95, -3.47, 32.52], [-5.58, -1.05, 32.24], [-5.43, 3.47, 32.23], [-6.01, 1.25, 31.54], [-7.77, -1.71, 31.54], [-4.45, -2.47, 30.41], [-2.69, 0.51, 30.42], [-4.83, -0.21, 29.57], [-5.09, -4.64, 29.57], [-6.82, -2.18, 29.28], [-6.52, 2.18, 29.27], [-7.21, 0.07, 28.4], [-4.24, 1.88, 28.4], [-5.65, -3.75, 27.37], [-3.9, -0.76, 27.38], [-6.02, -1.5, 26.53], [-1.64, -1.05, 26.48], [-3.35, 1.36, 26.25], [-7.78, 0.94, 26.23], [-8.36, -1.25, 25.45], [-5.52, 0.71, 25.44], [-2.15, -0.12, 24.22], [-5.09, -1.97, 24.28], [-2.53, 2.22, 23.55], [-2.78, -2.35, 23.54], [-4.43, 0.21, 23.42], [-8.83, -0.23, 23.39], [-4.74, 2.42, 22.41], [-6.52, -0.58, 22.48]], "largest_force_eV_per_A": 0.042}, "notes_on_the_results": {"warnings": ["PtSe₂ has few states at its Fermi level, which its faces, strain or doping can therefore move, and it's calculated without spin–orbit coupling. On this k-mesh its slab shows a gap of 0.35 eV, within which that level is unsure, and the standard errors allow half of it.", "The calculated cell of PtSe₂ differs in shape from its measured one by over 5%, so the fit and the strains may not be the real crystal's."]}, "run_times": ["structure search with the learned potential PET-MAD and D3 (245 atoms): 391 s on 16 vCPUs (AMD EPYC).", "r²SCAN+rVV10 relaxation of a slab in our DFT code, 3 runs (117 to 245 atoms): 101 to 1,243 s each on 16 vCPUs (AMD EPYC, Intel Xeon).", "r²SCAN+rVV10 single point of a slab in our DFT code (245 atoms): 589 s on 60 vCPUs (AMD EPYC).", "r²SCAN+rVV10 single point of a slab in our DFT code, 2 runs (117 to 128 atoms): 313 to 375 s each on 16 vCPUs (AMD EPYC)."]}